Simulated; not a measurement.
{"formula": "In", "space_group": "Fm-3m", "property": "sound speeds, the Debye temperature, and rough estimates of the thermal conductivity", "method": {"name": "Christoffel's equation for sound, starting from the crystal as relaxed in rVV10", "program": "VASP 6.6.1", "run_in": "rVV10", "by_quantity": ["Debye temperature, longitudinal speed of sound, transverse speed of sound: rVV10, from the elastic constants"], "in_general": "The elastic constants, from strained cells in the ground state's own method, give the speeds and the Debye temperature. Cahill's model gives the conductivity of a glass, and Slack's formula a rough one for the crystal, with no scattering calculated and the anharmonicity guessed from Poisson's ratio. In our test on 51 measured crystals, with r²SCAN's elastic constants, Slack's was typically off by a factor of 2.6, either way. The ground state's own program gives the stresses. Our own scripts fit the elastic constants to them, and apply the published formulas."}, "values": {"longitudinal_sound_speed_of_a_polycrystal_in_km/s": 2.36, "shear_sound_speed_of_a_polycrystal_in_km/s": 0.61, "Debye_mean_of_the_sound_speeds_in_km/s": 0.66, "highest_sound_speed_in_any_direction_in_km/s": 2.5, "lowest_sound_speed_in_any_direction_in_km/s": 0.3, "acoustic_impedance_of_a_polycrystal_in_MRayl": 15.9, "Debye_temperature_from_the_elastic_constants_in_K": 65, "least_lattice_thermal_conductivity_at_300_K_by_Cahill's_model_in_W/(m_K)": 0.21, "lattice_thermal_conductivity_at_300_K_by_Slack's_formula_in_W/(m_K)": null}, "structure": {"cell": {"a": 4.836}, "sites": [["In", "4a", 0, 0, 0]], "relaxed_in": "rVV10", "starting_structure": "a measured one from the Crystallography Open Database"}, "notes_on_the_results": {"notes": ["Sound, from the elastic constants by VASP's rVV10: in a polycrystal 2.36 km/s lengthwise and 0.61 in shear, from a bulk modulus of 34.3 GPa, a shear modulus of 2.5 GPa and a density of 6.74 g/cm³. Its acoustic impedance is 15.9 MRayl.", "The three waves' speeds in km/s are 2.28, 0.93 and 0.93 along a. Over all directions they range from 0.30 to 2.50.", "Debye temperature: 65 K, from a mean speed of 0.66 km/s, which is over the single crystal's directions and weights the slowest waves most.", "Cahill's model gives 0.21 W/(m K) at 300 K for the conductivity that its lattice would have as a glass, which is roughly the least that it could have.", "In rVV10 it is a metal, whose electrons carry and scatter heat, so Slack's estimate is left out."]}, "run_times": {"this_calculation": ["The learned potential PET-OMat, finite-difference Hessian to precondition DFT's relaxation, 4 runs (1 atom): 1 s each on 4 vCPUs (AMD EPYC), summing to 4 s.", "VASP, rVV10 relaxation in a fixed cell for the elastic constants, 4 runs (1 atom, 24×24×24 k-mesh, 1 step): 82 s to 2.8 min each on 16 vCPUs (AMD EPYC), summing to 8.8 min.", "Together these used 2.3 vCPU-hours."]}}